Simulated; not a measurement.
{"series": "surface segregation, as the strain changes (dopant: Sn; crystal: Ge; face: (001)-2×1; cover: none; in a cell of four dimers)", "what_changes": "the strain", "about": "These values are gathered from the members' own records, and the series may have further members that aren't given here. A pair of members is compared in the methods that have both. The methods disagree on it if two put it in opposite orders, each by more than any stated margin, and it's otherwise too close to tell if one is within that margin. Signs are counted likewise. A percentage is null where the mean size is within the margin. Agreement between methods doesn't show that they're right.", "quantities": [{"quantity": "the segregation energy from a deep layer to the lowest site in the outermost layer of the atoms that it replaces, with any cover left in place, in eV", "methods_and_checks": ["Plane-wave PAW DFT on slabs in the DFT code, with no zero-point terms. The structures were relaxed with r²SCAN+rVV10, and any other method is a single point on those. This sort of step missed our check against measurements. Against 6 measured segregation enthalpies on Si(001) and Ge(001), r²SCAN+rVV10 was off by 0.29 eV on average (53% of their mean size), and too low in 4. On the same structures the error was 0.30 eV (53%) in HSE06-D3(BJ), 0.26 eV (47%) in rev-vdW-DF2, 0.28 eV (51%) in RPBE. Of 9 differences over 0.3 eV between those cases, r²SCAN+rVV10 had the right sign in 8, and was off by 0.39 eV (72%) on average. The references are all one laboratory's, from growth that may not have reached equilibrium, and no compound was checked. RPBE has no dispersion term, so can put a state that dispersion binds, as it does a large adsorbed molecule, far too high. The methods' agreement is therefore also counted without it. "], "members": [{"member": "strained by −3.0% in its plane", "note": "Its own record lists a doubt.", "r²SCAN+rVV10": -0.62, "HSE06-D3(BJ)": -0.56, "rev-vdW-DF2": -0.62, "RPBE": -0.63}, {"member": "none", "r²SCAN+rVV10": -0.49, "HSE06-D3(BJ)": -0.44, "rev-vdW-DF2": -0.49, "RPBE": -0.51}], "agreement": {"margin": 0.03, "all methods but RPBE": {"on_each_member's_sign": {"agree": 2, "disagree": 0}, "on_each_pair's_order": {"agree": 1, "disagree": 0}}, "all methods": {"on_each_member's_sign": {"agree": 2, "disagree": 0}, "on_each_pair's_order": {"agree": 1, "disagree": 0}}, "HSE06-D3(BJ) against r²SCAN+rVV10": {"on_each_member's_sign": {"agree": 2, "disagree": 0}, "on_each_pair's_order": {"agree": 1, "disagree": 0}, "mean_difference": 0.055, "mean_absolute_difference_as_percent_of_the_mean_size": 9.9, "mean_absolute_difference_in_changes_between_members_as_percent_of_their_mean_size": 7.7}, "rev-vdW-DF2 against r²SCAN+rVV10": {"on_each_member's_sign": {"agree": 2, "disagree": 0}, "on_each_pair's_order": {"agree": 1, "disagree": 0}, "mean_difference": 0.0, "mean_absolute_difference_as_percent_of_the_mean_size": 0.0, "mean_absolute_difference_in_changes_between_members_as_percent_of_their_mean_size": 0.0}, "RPBE against r²SCAN+rVV10": {"on_each_member's_sign": {"agree": 2, "disagree": 0}, "on_each_pair's_order": {"agree": 1, "disagree": 0}, "mean_difference": -0.015, "mean_absolute_difference_as_percent_of_the_mean_size": 2.7, "mean_absolute_difference_in_changes_between_members_as_percent_of_their_mean_size": 7.7}}}, {"quantity": "the segregation energy from a deep layer to the lowest site in the second outermost layer of the atoms that it replaces, with any cover left in place, in eV", "methods_and_checks": ["Plane-wave PAW DFT on slabs in the DFT code, with no zero-point terms. The structures were relaxed with r²SCAN+rVV10, and any other method is a single point on those. This sort of step missed our check against measurements. Against 6 measured segregation enthalpies on Si(001) and Ge(001), r²SCAN+rVV10 was off by 0.29 eV on average (53% of their mean size), and too low in 4. On the same structures the error was 0.30 eV (53%) in HSE06-D3(BJ), 0.26 eV (47%) in rev-vdW-DF2, 0.28 eV (51%) in RPBE. Of 9 differences over 0.3 eV between those cases, r²SCAN+rVV10 had the right sign in 8, and was off by 0.39 eV (72%) on average. The references are all one laboratory's, from growth that may not have reached equilibrium, and no compound was checked. RPBE has no dispersion term, so can put a state that dispersion binds, as it does a large adsorbed molecule, far too high. The methods' agreement is therefore also counted without it. "], "members": [{"member": "strained by −3.0% in its plane", "note": "Its own record lists a doubt.", "r²SCAN+rVV10": -0.28, "HSE06-D3(BJ)": -0.2, "rev-vdW-DF2": -0.3, "RPBE": -0.3}, {"member": "none", "r²SCAN+rVV10": -0.22, "HSE06-D3(BJ)": -0.18, "rev-vdW-DF2": -0.22, "RPBE": -0.21}], "agreement": {"margin": 0.03, "all methods but RPBE": {"on_each_member's_sign": {"agree": 2, "disagree": 0}, "on_each_pair's_order": {"agree": 0, "disagree": 0, "too_close_to_tell": 1}}, "all methods": {"on_each_member's_sign": {"agree": 2, "disagree": 0}, "on_each_pair's_order": {"agree": 0, "disagree": 0, "too_close_to_tell": 1}}, "HSE06-D3(BJ) against r²SCAN+rVV10": {"on_each_member's_sign": {"agree": 2, "disagree": 0}, "on_each_pair's_order": {"agree": 0, "disagree": 0, "too_close_to_tell": 1}, "mean_difference": 0.06, "mean_absolute_difference_as_percent_of_the_mean_size": 24.0, "mean_absolute_difference_in_changes_between_members_as_percent_of_their_mean_size": 66.7}, "rev-vdW-DF2 against r²SCAN+rVV10": {"on_each_member's_sign": {"agree": 2, "disagree": 0}, "on_each_pair's_order": {"agree": 1, "disagree": 0}, "mean_difference": -0.01, "mean_absolute_difference_as_percent_of_the_mean_size": 4.0, "mean_absolute_difference_in_changes_between_members_as_percent_of_their_mean_size": 33.3}, "RPBE against r²SCAN+rVV10": {"on_each_member's_sign": {"agree": 2, "disagree": 0}, "on_each_pair's_order": {"agree": 1, "disagree": 0}, "mean_difference": -0.005, "mean_absolute_difference_as_percent_of_the_mean_size": 6.0, "mean_absolute_difference_in_changes_between_members_as_percent_of_their_mean_size": 50.0}}}]}